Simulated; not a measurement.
{"series": "Sb in place of Ga at the dislocations of GaSb", "what_changes": "the dislocation", "about": "These values are gathered from the members' own records, and the series may have further members that aren't given here. A pair of members is compared in the methods that have both. The methods disagree on it if two put it in opposite orders, each by more than any stated margin, and it's otherwise too close to tell if one is within that margin. Signs are counted likewise. A percentage is null where the mean size is within the margin. Agreement between methods doesn't show that they're right.", "quantities": [{"quantity": "the binding energy at the best place found, with the Fermi level at mid-gap unless a note says otherwise, in eV (positive for attraction)", "methods_and_checks": ["Plane-wave PAW DFT, on periodic arrays of dislocations 1 to 4 nm apart. r²SCAN relaxed the structures, and the other methods are single points. This kind of calculation missed its small check against measurements. In Si, r²SCAN binds neutral O 44% and neutral B 90% more strongly than measured, and neutral Au 53% more weakly, though measurements average over sites. A weaker check of sites, mostly against images of nitride alloys, passed with 9 of 10: in eight cases in GaN, AlN and diamond (four from one experiment) r²SCAN puts the solute on the observed side of the core, as its size alone would, and in GaN it picks the dislocation that gathers more Al, but not the one that gathers more Mg. Binding energies in other hosts, and the charge levels, are unchecked."], "members": [{"member": "90° Shockley partial (Ga core; double period)", "note": "Its charge is +2 at the core and +2 in the perfect crystal. Its record lists doubts.", "r²SCAN": 1.3, "HSE06": 1.34, "dielectric-dependent r²SCAN hybrid": 1.34}, {"member": "90° Shockley partial (Sb core; double period)", "note": "Its charge is −2 at the core and +2 in the perfect crystal. In r²SCAN the clean cell would itself take up charge at that Fermi level, so the neutral line isn't the true reference there. Its record lists other doubts.", "r²SCAN": 1.54, "HSE06": 1.51, "dielectric-dependent r²SCAN hybrid": 1.59}, {"member": "30° Shockley partial (Ga core)", "note": "Its charge is +2 at the core and +2 in the perfect crystal. Its record lists doubts.", "r²SCAN": 1.09, "HSE06": 1.15, "dielectric-dependent r²SCAN hybrid": 1.13}, {"member": "30° Shockley partial (Sb core)", "note": "Its charge is 0 at the core and +2 in the perfect crystal. Its record lists doubts.", "r²SCAN": 0.72, "HSE06": 0.7, "dielectric-dependent r²SCAN hybrid": 0.74}], "agreement": {"margin": 0.03, "all methods": {"on_each_member's_sign": {"agree": 4, "disagree": 0}, "on_each_pair's_order": {"agree": 6, "disagree": 0}}, "HSE06 against r²SCAN": {"on_each_member's_sign": {"agree": 4, "disagree": 0}, "on_each_pair's_order": {"agree": 6, "disagree": 0}, "mean_difference": 0.0125, "mean_absolute_difference_as_percent_of_the_mean_size": 3.2, "mean_absolute_difference_in_changes_between_members_as_percent_of_their_mean_size": 12.4}, "dielectric-dependent r²SCAN hybrid against r²SCAN": {"on_each_member's_sign": {"agree": 4, "disagree": 0}, "on_each_pair's_order": {"agree": 6, "disagree": 0}, "mean_difference": 0.0375, "mean_absolute_difference_as_percent_of_the_mean_size": 3.2, "mean_absolute_difference_in_changes_between_members_as_percent_of_their_mean_size": 3.4}}}]}